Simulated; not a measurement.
{"formula": "Ir2VGa", "space_group": "P4/mmm", "property": "magnetic ordering temperature, exchange couplings and magnons", "method": {"name": "r²SCAN linear response, with a classical Monte Carlo", "program": "The DFT code and UppASD 6.0.2"}, "notes": ["The spins are turned slightly, with all the electrons free to relax, and the energy is mapped on E = −Σ J e·e over pairs of unit vectors, so a positive J favours parallel spins.", "The model leaves out anisotropy, which can hold a collinear order against a small gain.", "The Curie–Weiss temperature is much rougher than an ordering temperature, and can have the wrong sign where couplings compete.", "A coupling's neighbours are the number of such pairs that an atom of its first site has, on average.", "The values leave out spin–orbit coupling.", "The remaining notes are on the crystal's structure and ground state.", "r²SCAN can give a metal moments that are too large, or that the real one lacks, and can choose the wrong order."], "caution": "Some of these results are doubtful; see the notes after them.", "structure": {"cell": {"a": 2.822, "c": 6.927}, "sites": [["Ir", "2g", 0, 0, 0.2513], ["V", "1c", 0.5, 0.5, 0], ["Ga", "1d", 0.5, 0.5, 0.5]], "relaxed_in": "r²SCAN", "starting_structure": "a calculated one from the Alexandria database"}, "values": {"neel_temperature_K": null, "mean_field_temperature_K": null, "curie_weiss_temperature_K": 8.8, "model_keeps_the_order": false, "magnon_bandwidth_meV": null, "mean_spins_with_what_they_induce_μB": {"V": 0.67}, "chief_couplings": [{"pair": "V–V", "distance_Å": 2.82, "neighbours": 2, "spins": "parallel", "J_meV": 13.9}, {"pair": "V–V", "distance_Å": 2.82, "neighbours": 2, "spins": "opposed", "J_meV": 5.4}, {"pair": "V–V", "distance_Å": 3.99, "neighbours": 2, "spins": "opposed", "J_meV": -1.1}, {"pair": "V–V", "distance_Å": 3.99, "neighbours": 2, "spins": "parallel", "J_meV": -0.1}, {"pair": "V–V", "distance_Å": 5.64, "neighbours": 4, "spins": "opposed", "J_meV": -7.1}, {"pair": "V–V", "distance_Å": 6.31, "neighbours": 8, "spins": "half opposed", "J_meV": {"from": 0.5, "to": 2.7}}, {"pair": "V–V", "distance_Å": 7.99, "neighbours": 2, "spins": "parallel", "J_meV": -3.4}, {"pair": "V–V", "distance_Å": 7.99, "neighbours": 2, "spins": "parallel", "J_meV": -0.8}, {"pair": "V–V", "distance_Å": 7.99, "neighbours": 8, "spins": "half opposed", "J_meV": 0.1}, {"pair": "V–V", "distance_Å": 8.47, "neighbours": 2, "spins": "opposed", "J_meV": -3.4}, {"pair": "V–V", "distance_Å": 8.47, "neighbours": 2, "spins": "parallel", "J_meV": -0.7}, {"pair": "V–V", "distance_Å": 10.18, "neighbours": 2, "spins": "opposed", "J_meV": -1.9}, {"pair": "V–V", "distance_Å": 10.18, "neighbours": 4, "spins": "parallel", "J_meV": -0.7}, {"pair": "V–V", "distance_Å": 10.18, "neighbours": 2, "spins": "opposed", "J_meV": -0.2}]}, "ground_state": {"method": "r²SCAN", "program": "dft", "energy_above_hull_meV_per_atom": 7, "magnetic_order": "antiferromagnetic"}, "notes_on_the_results": {"notes": ["In this calculation it is a metal.", "All of one atom's couplings add up to: V +43.6 meV. In such a sum each counts as positive where it favours this order. The model fades them out between 12 and 24 Å, and each sum is of the faded ones, though the chief couplings are given whole. Pairs that the crystal's symmetry relates have different couplings in this order, which no Heisenberg model on a rigid lattice would give. One cause may be that the order strains the cell, so that the pairs' lengths differ from those listed by up to 0.05 Å. The couplings are therefore averaged, and then add up to: V +23.7 meV. In the model, parallel spins lie 11 meV per spin above this order, with the structure held.", "Cooled in UppASD, the model ends in a spiral or canted state, 5.7 meV per spin below this order. That gain is 32.7% of the cooled state's energy. In that state the V–V pairs at 2.82 Å that are opposed in this order have a mean cosine of +0.66, and the V–V pairs at 5.64 Å that are opposed in this order have a mean cosine of +0.09. That is for the averaged couplings. With those that were calculated, a small turn lowers this order's energy.", "In a classical Monte Carlo (UppASD) the cooled state orders at 65 K, against 134 K in mean field. Since that state isn't the collinear order that was calculated, neither of its temperatures is given as a value. Couplings from small turns may not hold so far from the calculated order, so they suggest only that turning some spins would lower it. In one direction its order has next to no stiffness, since its layers or chains are hardly coupled or since couplings cancel, and a lone layer or chain of such spins never quite orders. So the Monte Carlo's figure is only an estimate: the temperature at which the order spreads across the finite sample that was simulated, or across one of its layers. Whether and where the real crystal orders would depend on its anisotropy and on quantum fluctuations, which are left out.", "The response is on a k-mesh of 480 points, with a smearing of 0.1 eV.", "A metal's distant couplings converge slowly. In our test on 142 metals of up to 16 atoms, by the force theorem, a k-mesh 1.5 times as fine, with the couplings faded out by 36 Å, changed the mean-field temperature by a median 1%. It changed those stiffnesses and magnon speeds that we would give as values by a median 3%, and one in ten by over 14%, and it reversed the order's stability against small turns in 9 of the metals.", "The remaining notes are on the crystal's structure and ground state.", "In its magnetic order, a distortion shifts atoms by up to 0.03 Å, which is averaged out in the structure that is given."]}, "run_times": {"this_property": ["r²SCAN single point (16 atoms, 64 k-points, spin-polarised, light settings): 12 s on 4 vCPUs (AMD EPYC).", "r²SCAN single point with exchange couplings (16 atoms, 480 k-points, spin-polarised): 12 min on 16 vCPUs (Intel Xeon).", "UppASD, classical Heisenberg Monte Carlo temperature scan with the model's ground state (4 spins and 2,124 couplings per cell, supercells of some thousands of spins): 24 min on 2 vCPUs (Intel Xeon).", "Together these used 4.1 vCPU-hours."]}}